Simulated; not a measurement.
{"formula": "Ni2Cu5Zn2", "space_group": "Cm", "property": "orbital make-up of the electronic states", "method": {"name": "r²SCAN, with Löwdin's projections of the states", "program": "our DFT code", "known_error": "In our tests on 61 crystals, our DFT code and VASP agreed within 0.05 eV on a centre and 1 point on a share nine times in ten, but another choice of orbitals often changes a share by 10 to 60% of itself, and typically moves a centre by 0.1 eV, or by 0.3 for an early metal's d and 0.7 for a metal's p."}, "notes": ["Our DFT code projects the states on free atoms' orbitals, made orthogonal by Löwdin's method, and our own script averages over energy, so counts and shares are approximate.", "A shell's centre is the mean energy of the middle 80% of its filled states, over all its element's atoms, and its marks are the means around their 10% and 90% points. Its count includes its share of the bonds, so a formally empty shell has one too.", "In our tests against measurement (in arXiv:1505.05245 and arXiv:2007.11150), r²SCAN put the d states of Zn and Cd 1.6 to 3.2 eV too high.", "Energies are from the Fermi level, and states are counted down to −12 eV, or −17 for Zn 3d. A shell may have gaps between its marks, so its centre is a mean and needn't be a level. Weight in a distant band can pull a mark far out, and the centre too.", "Densities of states are of both spins, and are converged to about 5%, except beside narrow peaks and in dips. Those at the Fermi level are averaged over about 0.1 eV, so beside a steep edge they take in its tail."], "caution": "Some of these results are doubtful; see the notes after them.", "structure": {"cell": {"a": 8.019, "b": 3.569, "c": 7.652, "beta": 108.59}, "sites": [["Ni", "2a", 0, 0, 0], ["Ni", "2a", 0.0017, 0, 0.3315], ["Cu", "2a", 0.0028, 0, 0.664], ["Cu", "2a", 0.3347, 0, 0.1117], ["Cu", "2a", 0.3373, 0, 0.4431], ["Cu", "2a", 0.6672, 0, 0.552], ["Cu", "2a", 0.6686, 0, 0.8904], ["Zn", "2a", 0.3373, 0, 0.7804], ["Zn", "2a", 0.6657, 0, 0.2209]], "relaxed_in": "r²SCAN", "starting_structure": "a calculated one from the Alexandria database"}, "values": {"filled_shells": {"Ni 3d": {"electrons_per_atom": 9.0, "centre_eV": -1.49, "lower_mark_eV": -3.5, "upper_mark_eV": -0.6}, "Cu 3d": {"electrons_per_atom": 9.8, "centre_eV": -3.15, "lower_mark_eV": -4.4, "upper_mark_eV": -1.8}, "Zn 3d": {"electrons_per_atom": 10.0, "centre_eV": -7.56, "lower_mark_eV": -7.8, "upper_mark_eV": -6.9}}, "states_at_the_fermi_level_per_eV_per_atom": 0.37, "mean_states_per_eV_per_atom_in_ranges_from_the_fermi_level": {"−1.5 to 0 eV": 1.19, "−0.3 to 0 eV": 0.42, "0 to 0.3 eV": 0.33, "0 to 1.5 eV": 0.3}, "shares_at_the_fermi_level_percent": {"Ni 3d": 37, "Cu 3d": 15, "Zn 3d": 1, "the rest": 47}, "states_at_the_fermi_level_per_eV_per_atom_of_its_element": {"Ni 3d": 0.61, "Cu 3d": 0.1, "Zn 3d": 0.011}}, "ground_state": {"method": "r²SCAN", "program": "our DFT code", "energy_above_hull_meV_per_atom": 38, "magnetic_order": "none"}, "notes_on_the_results": {"notes": ["Within 1.5 eV of the Fermi level the density of states, per eV and atom and averaged over about 0.1 eV, is highest (2.03) at −0.95 eV. It stays above half of that from −1.68 to −0.58 eV, which reaches beyond those 1.5 eV. Within 1.5 eV of the Fermi level it is lowest (0.27) at the upper end of that range.", "The rest of the states lies in shells that aren't named, such as most elements' outer s, or in no orbital, as between the atoms. At the Fermi level it is so large that the named shells are a poor description. Most metals' empty p shells aren't projected on, so their neighbours' counts and shares take in part of that weight."]}, "run_times": {"this_property": ["Our DFT code, r²SCAN single point with density of states (9 atoms, 11×11×11 k-mesh, 21×21×21 k-mesh for the density of states): 3.7 min on 16 vCPUs (AMD EPYC)."]}}